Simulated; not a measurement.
{"formula": "Sr2NiPt4Ge3", "space_group": "P-4m2", "property": "magnetic ground state among collinear orders", "method": {"name": "r²SCAN", "program": "dft", "known_error": "On metals of V to Ni other than oxides and halides in our tests, it told rightly whether a magnet has a net moment or is an antiferromagnet in 82 of 96, made strong magnets' net moments 14% too large on average, and gave moments to 13 of 22 that have no magnetic order. Its competing phases and elements may have used any of our builds. Put on one zero, their energies agreed within 0.13 meV per atom in nine of ten, but about one magnetic run in fifty ended in another state."}, "notes": ["The moments are spins alone, and a site's is that within a sphere whose radius is about 0.4 of its atom's shortest bond.", "A label such as Pt3 counts that element's sites, in the structure's order.", "The values with spin–orbit coupling rest on a further run, with no atom moved and the spins started along c. All the others leave it out.", "Plain r²SCAN's moments in the antiferromagnetic metals that we tested were about right where the measured ones are large, but 1 to 2 μB too high where those are about 2 μB or less. Plain r²SCAN also gives moments, small or large, to many metals that have no magnetic order."], "caution": "Some of these results are doubtful; see the notes after them.", "values": {"magnetic_order": "antiferromagnetic", "kind_of_order_is_decided_in_this_method": true, "net_moment_μB_per_formula_unit": 0.0, "site_moments_μB": {"Ni": [0.71, -0.71], "Pt3": [0.07, -0.07, 0.0]}, "with_spin_orbit": {"sizes_of_spin_moments_μB": {"Ni": 0.67}}, "without_it_on_the_same_k_points": {"sizes_of_spin_moments_μB": {"Ni": 0.7}}, "list_of_orders": [{"order": "the ground state's order (spins opposed in half of the Ni–Ni pairs at 4.36 Å, all at 6.16 Å and all at 10.11 Å)", "energy_meV_per_magnetic_atom": -7.4}, {"order": "parallel spins", "energy_meV_per_magnetic_atom": 0}, {"order": "spins opposed in none of the Ni–Ni pairs at 4.36 Å, none at 6.16 Å and all at 10.11 Å", "energy_meV_per_magnetic_atom": 6.2}, {"order": "spins opposed in half of the Ni–Ni pairs at 4.36 Å, all at 6.16 Å and none at 10.11 Å", "energy_meV_per_magnetic_atom": 7.2}, {"order": "spins opposed in all of the Ni–Ni pairs at 4.36 Å, none at 6.16 Å and none at 10.11 Å (0.2 μB on Ni)", "energy_meV_per_magnetic_atom": 28}]}, "structure": {"cell": {"a": 4.347, "c": 10.149}, "sites": [["Sr", "2g", 0, 0.5, 0.2429], ["Ni", "1a", 0, 0, 0], ["Pt", "1c", 0.5, 0.5, 0.5], ["Pt", "1d", 0, 0, 0.5], ["Pt", "2g", 0, 0.5, 0.8744], ["Ge", "1b", 0.5, 0.5, 0], ["Ge", "2g", 0, 0.5, 0.6295]], "relaxed_in": "r²SCAN", "starting_structure": "a calculated one from the Alexandria database"}, "ground_state": {"method": "r²SCAN", "program": "dft", "energy_above_hull_meV_per_atom": 48}, "notes_on_the_results": {"notes": ["By their coarse meshes of k-points, the list's energies can be several meV off.", "Spins are opposed in half of the Ni–Ni pairs at 4.35 Å and in all at 6.15 Å. The spins form alternating (101) layers, 4.0 Å apart.", "This is the lowest state found from nine collinear starts. The list's distances and energies, per Ni, are from rougher runs with fewer k-points, on the structure to which parallel spins first relaxed. With the two compared states relaxed and with the full k-points, this state lies 4.9 meV per Ni below parallel spins. The list leaves out further states, from +9.8 up.", "Parallel spins gain 4.4 meV per Ni by a distortion that changes the crystal's symmetry, to which an opposed order led, and the comparison allows for that.", "In its magnetic order, a distortion shifts atoms by up to 0.03 Å, which is averaged out in the structure that is given."]}}